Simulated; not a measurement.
{"film": "amorphous In–Ga–Zn oxide (In:Ga:Zn = 2:1:1)", "defect": "one added H", "method": "Plane-wave PAW DFT in VASP 6.6.1, with the potentials In_d, Ga_d_GW, Zn, O and H, at 450 eV, in a periodic amorphous cell of about 72 metal atoms, made self-consistent at the one k-point (¼, ¼, ¼). Each run begins with a rough one in PBEsol, which in a charged cell gives a BRMIX warning, as it starts from neutral atoms. Every run is a single point at a structure that r²SCAN relaxed in our DFT code, in a cell that a learned potential had quenched. A defect's structure is a minimum from a search about one site. It needn't be the lowest there, nor its charge the stable one. The cell has one defect for about 100 O, and a uniform background cancels any charge. Its O are matched to the perfect film's by the least movement, which also names any vacant site, and a distance from the defect is from the nearest of that site and its H. r²SCAN and LAK are meta-GGAs, and HSE06 is a screened hybrid. A quadrupole coupling, as NMR sees it, is C_Q = eQV_zz/h, where V_zz is the largest principal value in size of the electric field gradient at the nucleus, with the atoms at rest and no spin. η is that tensor's asymmetry, from 0 to 1, and near 1 the sign of C_Q means little. Q is 2.85783 for ²H, −25.58 for ¹⁷O, 772 for ¹¹⁵In, 107 for ⁷¹Ga and 122 for ⁶⁷Zn, in mb (Pyykkö, Mol. Phys. 116, 1328, 2018), the last good to 8%. The cores are frozen, so their polarisation is left out. The atoms described are any H, any hydroxyl's O, the nearest metal to any H on metal and, where electrons are trapped, the nearby metal or pair of metals whose spheres gain most s electrons in r²SCAN. Beside an H, those must also match the metals that hold the electrons in our DFT code. If that leaves no O or no metal, the most changed one is added, which is that within 4 Å whose 1s level the defect moves most, up or down. In, Ga and Zn count as bonded to O within 2.65, 2.35 and 2.5 Å, and to H within 2.45, 2.2 and 2.25, and H to O within 1.3.", "film's_making": "The film is modelled by 8 cubic, periodic and stoichiometric cells of 171 atoms, with no surface and no hydrogen of their own. A learned potential cooled each from a melt, at 10 K/ps from 1,900 to 700 K, at no pressure. r²SCAN relaxed the cells to zero pressure, though a cube keeps a shear stress of about 1 GPa, and aged them: it put a vacancy (neutral, and +2) or a proton at each O, or a hydride beside each metal atom, relaxed, undid that and relaxed again, and kept any form that was over 0.04 eV lower with no O–O or metal–metal bond. A wider search can still find lower ones. A sputtered or ALD film isn't made so, and its structure may differ.", "known_errors": "Against PySCF's r²SCAN with all electrons in 11 small molecules, the gradients at In, Ga and Zn were on average 10 to 12% too small with the usual potentials, and 2 to 4% with semicore ones, which free the next s and p shells. With either they were about 4% too small at O, and 3% too large at H. In four cells of amorphous InGaZnO₄, semicore potentials raised In's by 10%, Ga's by 9% and Zn's by 4%. No value here is corrected for that. In five defects' cells with the usual potentials, a cutoff of 600 eV or four k-points moved an element's in r²SCAN by under 1% on average. No larger cell was tried, and no second code has repeated a film.", "lab_check": "Against seven measured couplings of Zn, Ga and O in crystalline oxides and hydroxides, r²SCAN's median miss was 20%, which misses our bar of 15%, LAK's 20% and HSE06's 18%. r²SCAN's were 20 to 26% too small at three Ga, 43% at the one Zn, and up to 17% too large at three O. With semicore potentials, which we tried afterwards, its median miss was 18%. We found none at In or H, or in a film.", "series": "Quadrupole couplings: added H atoms in amorphous In–Ga–Zn oxide (In:Ga:Zn = 2:1:1)", "cell": {"name": "cell 3, site 140", "atoms_with_no_defect": "In36 Ga18 Zn18 O99", "side_Å": 13.0, "film's_density_g/cm³": 6.1}, "charge": "+1", "hydrogen_is": "a hydroxyl", "atoms_within_4_Å_of_the_defect_or_described_below,_by_their_numbers_in_this_cell,_xyz_in_Å": "H 171: 0.00 0.00 0.00; O 79: -0.22 0.56 0.81; O 107: 0.56 -0.88 -1.21; Zn 55: -1.76 1.35 -0.24; Ga 45: 2.11 -1.03 -0.12; Zn 60: 1.27 1.84 0.91; In 17: -0.22 -1.02 2.39; O 116: 1.19 -2.07 1.08; O 161: -2.80 -0.26 -0.15; O 129: -1.04 1.55 -2.11; In 14: -0.35 -2.74 -0.64; Zn 54: -0.09 -0.16 -2.84; O 156: 2.79 0.52 0.61; O 125: -1.43 -2.43 1.16; O 140: 1.43 2.73 -0.82; Ga 38: 0.64 2.48 -2.44; O 113: -2.24 -0.53 2.93; O 157: 1.00 0.18 3.63; Ga 49: -3.19 -1.69 1.14; O 150: -1.90 -2.49 -2.15; O 98: -2.68 2.55 0.96; O 132: 1.41 1.09 -3.45; O 162: 3.21 -2.12 -1.01", "nuclei": [{"nucleus": "²H of atom 171", "is": "a hydroxyl's H", "neighbours_(and_how_many_O_each_metal_has)": "nearest O at 1.006 and 1.60 Å; its O has Zn at 1.97 Å (4 O), Zn at 2.02 Å (4 O), In at 2.24 Å (6 O)", "C_Q_MHz": {"r²SCAN": 0.173, "LAK": 0.169, "HSE06": 0.173}, "η": {"r²SCAN": 0.07, "LAK": 0.08, "HSE06": 0.07}}, {"nucleus": "¹⁷O of atom 79", "is": "a hydroxyl's O", "neighbours_(and_how_many_O_each_metal_has)": "Zn at 1.97 Å (4 O), Zn at 2.02 Å (4 O), In at 2.24 Å (6 O); H at 1.006 Å", "from_the_defect_Å": 1.01, "in_the_perfect_film": "Zn at 1.88 Å (4 O), Zn at 1.89 Å (4 O), In at 2.09 Å (6 O)", "moved_from_there_Å": 0.15, "in_the_perfect_film_in_r²SCAN": {"C_Q_MHz": 4.09, "η": 0.7}, "C_Q_MHz": {"r²SCAN": -3.68, "LAK": -4.1, "HSE06": -3.66}, "η": {"r²SCAN": 0.56, "LAK": 0.49, "HSE06": 0.58}}, {"nucleus": "⁶⁷Zn of atom 55", "is": "the most changed metal within 4 Å", "neighbours": "O at 1.92, 1.93, 2.01 and 2.02 Å; nearest metal Zn at 2.83 Å", "from_the_defect_Å": 2.23, "in_the_perfect_film": "O at 1.89, 1.92, 2.04 and 2.05 Å; nearest metal Zn at 2.83 Å", "moved_from_there_Å": 0.3, "in_the_perfect_film_in_r²SCAN": {"C_Q_MHz": -11.4, "η": 0.25}, "C_Q_MHz": {"r²SCAN": 15.4, "LAK": 15.6, "HSE06": 15.8}, "η": {"r²SCAN": 0.59, "LAK": 0.59, "HSE06": 0.59}}], "other_atoms_within_4_Å": {"columns": "the atom (and its neighbours), its distance from the defect in Å, C_Q in MHz in the perfect film in r²SCAN, the same here in r²SCAN, LAK and HSE06, and η here in r²SCAN", "rows": ["O 107 (InGaZn) 1.60 5.13 3.35 3.12 3.54 0.76", "Ga 45 (4 O) 2.35 -10.0 16.7 16.7 17.4 0.47", "Zn 60 (4 O) 2.42 20.1 -13.7 -13.9 -14.3 0.95", "In 17 (6 O) 2.61 -93 96 95 102 0.61", "O 116 (In3Ga) 2.62 -2.51 -2.08 -1.95 -2.15 0.67", "O 161 (InGaZn) 2.82 4.43 4.61 4.32 4.83 0.27", "O 129 (Ga2Zn2) 2.82 -2.09 2.35 2.20 2.44 0.92", "In 14 (5 O) 2.83 -149 -174 -175 -185 0.30", "Zn 54 (4 O) 2.85 20.9 -22.3 -22.6 -23.1 0.82", "O 156 (InGaZn2) 2.91 2.90 2.72 2.57 2.85 0.95", "O 125 (In2GaZn) 3.05 -2.99 -2.73 -2.60 -2.90 0.56", "O 140 (GaZn2) 3.19 4.23 4.49 4.10 4.68 0.91", "Ga 38 (4 O) 3.53 19.7 20.7 20.8 21.8 0.49", "O 113 (InGa2Zn) 3.73 -3.49 3.77 3.57 3.91 0.80", "O 157 (In3) 3.77 4.21 4.29 3.86 4.62 0.28", "Ga 49 (6 O) 3.79 10.0 9.0 9.1 9.1 0.20", "O 150 (In3Zn) 3.80 -3.98 -4.07 -3.86 -4.31 0.15", "O 98 (In2Zn2) 3.82 1.24 0.99 0.88 1.09 0.56", "O 132 (InGaZn2) 3.88 -2.48 -2.52 -2.37 -2.64 0.90", "O 162 (InGaZn) 3.97 3.73 4.47 4.16 4.67 0.52"]}, "run_times": ["r²SCAN ground state, with core levels and field gradients, in VASP, 2 runs (171 to 172 atoms): 564 to 623 s each on 16 vCPUs (Intel Xeon).", "LAK ground state, with core levels and field gradients, in VASP (172 atoms): 775 s on 16 vCPUs (AMD EPYC).", "HSE06 ground state, with core levels and field gradients, in VASP (172 atoms): 4,093 s on 16 vCPUs (AMD EPYC)."]}